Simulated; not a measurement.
{"formula": "Zr6C3O2", "space_group": "C2/m", "property": "barrier to an atom's migration", "of": {"atom": "O", "mechanism": "interstitial", "path": "the easiest"}, "method": {"name": "r²SCAN in a supercell, on paths from nudged elastic bands in the learned potential PET-MAD", "program": "The DFT code, with UPET 0.3.1 and ASE 3.30 for the paths", "known_error": ""}, "notes": ["The barrier is the least energy, above the lowest form of one isolated interstitial, at which the hops that were found join into an endless path. The energy to make the interstitial, its binding to other defects, and zero-point motion are left out.", "The supercell has 55 atoms and repeats every 9.3 Å, with the crystal's lattice held. The interstitial is neutral, since the crystal is a metal.", "The potential's own figures, the hops' lengths and the size corrections come from structures that the learned potential PET-MAD relaxed and DFT didn't. The potential was trained on r²SCAN.", "Each energy has its own size correction, for the strain between the defect and its periodic copies, which the potential finds in a cell of 275 atoms.", "The limiting hop is that of DFT's path, and needn't be the one that sets the potential's own barrier.", "The search follows a limited number of forms and hops, and can miss a lower path.", "Fixed settings of the search for hops, unless a run says otherwise: BFGS relaxes the defect's forms to 0.015 eV/Å or for 150 steps, whichever comes first. Each hop is first relaxed halfway along, in up to 5 of the roomiest ways past the atoms in between. Only hops that may bear on a barrier, and a few more, get a band, by one of those ways. Another way gets one only if its middle lies below that band's top, so a lower way can be missed. A band starts with 5 to 9 images between its ends, and has springs of 1 eV/Å² and the improved tangent. FIRE moves it to 0.3 eV/Å or for 25 steps, and then, with its top image climbing and looser limits for the others, to 0.04 eV/Å or for 80 steps. A band that passes a resting place is split there. A top image that hasn't settled is then moved on its own, by BFGS. A hop is given up if its ends relax to other places, if over 0.12 eV/Å is left on its top image, or if an atom jumps over 2.2 Å between images. In a larger cell BFGS relaxes each form and saddle to 0.01 eV/Å or for 110 steps, with a saddle kept from moving along its unstable mode, or along its band if none is found. It counts as lost there if its fastest atom's distance to one of its 4 nearest neighbours changes by over 0.3 Å. Any band still running 120 minutes into the search is stopped, and so is any relaxation at 180 minutes.", "Fixed settings of the denser bands in PET-MAD: up to 12 hops that still have no saddle, and may decide the easiest path or the barrier that was asked for, get such bands from two starts, and keep the lower. Those have 7 to 35 images between their ends, whatever number the run has set, and springs of 5 eV/Å². FIRE moves them whole for up to 250 steps, and only then do their top images climb, by BFGS. They are given up 220 minutes into the search, and in this potential the search's other two limits on time are 180 minutes longer than usual.", "Fixed settings of DFT's correction of a hop: it takes up to 10 quasi-Newton steps, which start from the potential's force constants and move no atom over 0.2 Å. They end once the next is predicted to change the energy by under 0.02 eV, or 0.06 after the last that is allowed, and that change is added. A saddle whose first forces reach 0.15 eV/Å (rms) is also tested by a step off it, if any step is left."], "caution": "Some of these results are doubtful; see the notes after them.", "values": {"barrier_eV": 3.1, "path_crosses_the_crystal": "along a", "hops_calculated_in_DFT": [{"between": "two like interstitial sites", "atoms_move_by_Å": [3.29, 3.29], "saddle_above_the_lowest_form_eV": 3.1}, {"between": "two like interstitial sites", "atoms_move_by_Å": [3.31, 3.29], "saddle_above_the_lowest_form_eV": 3.2}], "neighbours_of_the_atom_that_moves_farthest": {"at_the_limiting_saddle": "3 Zr at 1.99 to 2.12 Å and 1 C at 2.59 Å", "nearest_other_atom_there": "O at 2.56 Å", "nearest_Zr_there_had_they_not_moved": "1.87 to 2.08 Å"}, "size_correction_in_the_barrier_eV": -0.14, "by_the_learned_potential_alone": {"barrier_eV": 3.34, "energies_along_the_limiting_hop_without_size_correction_eV": [0.0, 1.01, 2.29, 2.74, 3.5, 2.78, 2.31, 1.02, 0.0], "limiting_hop_bows_by_Å": 0.9}}, "structure": {"cell": {"a": 5.715, "b": 9.884, "c": 5.693, "beta": 109.53}, "sites": [["Zr", "4i", 0.2482, 0, 0.7676], ["Zr", "8j", 0.2426, 0.1708, 0.2394], ["C", "2a", 0, 0, 0], ["C", "4g", 0, 0.3332, 0], ["O", "4h", 0, 0.1653, 0.5]], "relaxed_in": "r²SCAN", "starting_structure": "a calculated one from the Alexandria database"}, "ground_state": {"method": "r²SCAN", "program": "dft", "energy_above_hull_meV_per_atom": 0, "magnetic_order": "none"}, "notes_on_the_results": {"notes": ["As the potential relaxes it, without DFT, the interstitial is at (0.50, 0.00, 0.50), with 6 Zr at 2.40 Å, 6 C at 3.30 Å and 6 O at 3.28 Å.", "On the potential's interstitial and saddle, r²SCAN found forces of 0.15 eV/Å (rms). Relaxing them in r²SCAN moved atoms by up to 0.05 Å. That took 1 step for the interstitial and 1 step for the saddle.", "Of 7 candidate hops, the potential has a finished band for 2. The search dropped 3 of the 7 beforehand, for lying over about 5 eV halfway or for sliding to another resting place. Those with no finished band include one of 5.72 Å along a, whose roughly relaxed middle lies at 4.69 eV.", "By the potential alone, on structures that it relaxed and with its size corrections, joining hops into one network in the ab plane takes no more than its own easiest path.", "No barrier is given for all three directions, since DFT didn't settle the saddle in 10 steps from the learned potential's structure.", "The potential's own barrier is rough, as any over 3 eV is, since a potential learns few cells that are so squeezed.", "In the supercell the potential has 3.47 eV for the saddle that limits its own easiest path, and on the same structures, with no atom moved, a second potential, PET-OMat, has 3.42 eV."]}, "run_times": {"this_property": ["The learned potential PET-MAD, relaxations and nudged elastic bands for an interstitial's hops, then single points of the smaller cell in PET-OMat (56 atoms, at least 2 paths, minima and saddles relaxed again with 276 atoms): 31 min on 16 vCPUs (AMD EPYC).", "The learned potential PET-MAD, finite-difference Hessian to precondition DFT's steps, 3 runs (56 atoms): 42 to 49 s each on 4 vCPUs (AMD EPYC), summing to 2.3 min.", "r²SCAN single point, 8 runs (56 atoms, 75 k-points): 31 s to 1.7 min each on 16 vCPUs (AMD EPYC), summing to 9.1 min.", "Together these used 11 vCPU-hours."]}}